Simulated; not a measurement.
{"formula": "MgCr2F12", "space_group": "P-1", "property": "refractive index and optical absorption", "method": {"name": "r²SCAN+U+rVV10 by independent particles, moved to HSE06's gap, without excitons, local fields, phonons or spin–orbit coupling", "program": "dft", "known_error": "We have no test on magnets, and in our tests on 54 other crystals with direct gaps over 1.2 eV, it missed the refractive index measured below the gap by 3% on average."}, "notes": ["The onsets share the error of HSE06's gap. In our tests on 44 magnetic insulators of 3d metals, HSE06 missed the measured gap, mostly an edge of absorption, by 0.7 eV on average, and was usually too wide.", "Coordinates of k are in the reciprocal axes of the conventional cell.", "The remaining notes are on the crystal's structure and ground state.", "In our tests on five chlorides and bromides, the gap in r²SCAN with a U was up to 1.5 eV too narrow. We have tested no fluoride, whose gap may be several eV too narrow.", "r²SCAN+U+rVV10 can choose the wrong magnetic order, or give one to a crystal that really has none."], "caution": "Some of these results are doubtful; see the notes after them.", "values": {"refractive_index_at_long_wavelengths": 1.77, "electronic_permittivity": 3.14, "refractive_index_at_589_nm": 1.84, "refractive_index_at_589_nm_by_polarisation": {"nearly perpendicular to the ab plane": 1.81, "nearly perpendicular to the bc plane": 1.84, "at 9° from b": 1.87}, "birefringence_at_long_wavelengths": 0.052, "birefringence_at_589_nm": 0.051, "abbe_number": 11, "onset_of_direct_absorption_at_1_per_μm_eV": 2.85, "onset_above_band_gap_eV": 0.09, "onset_of_direct_absorption_at_10_per_μm_eV": 4.42, "direct_absorption_at_589_nm_per_μm": 0, "efficiency_of_an_ideal_solar_cell_0.5_μm_thick_by_direct_absorption_percent": 4.4}, "structure": {"cell": {"a": 4.826, "b": 5.137, "c": 8.363, "alpha": 74.29, "beta": 89.72, "gamma": 63.17}, "sites": [["Mg", "1a", 0, 0, 0], ["Cr", "2i", 0.2661, 0.5094, 0.7357], ["F", "2i", 0.0092, 0.7369, 0.8632], ["F", "2i", 0.0072, 0.2719, 0.4403], ["F", "2i", 0.072, 0.2725, 0.8034], ["F", "2i", 0.4337, 0.7437, 0.7068], ["F", "2i", 0.4533, 0.7403, 0.0701], ["F", "2i", 0.5025, 0.2625, 0.6337]], "relaxed_in": "r²SCAN+U+rVV10 (U = 1 eV on Cr)", "starting_structure": "a calculated one from the Materials Project"}, "ground_state": {"method": "r²SCAN+U+rVV10", "program": "dft", "energy_above_hull_meV_per_atom": 0, "magnetic_order": "ferromagnetic", "kind_of_order_is_decided_in_this_method": false}, "notes_on_the_results": {"notes": ["Every transition is moved up by 1.95 eV, which makes the least direct gap 2.83 eV, as in HSE06. The band gap in HSE06 is 2.75 eV, and without phonons nothing is absorbed between the two.", "The transition across r²SCAN+U+rVV10's least direct gap, at a point near k = (0.54, 0.16, −0.48), is forbidden or nearly so: its Kane energy 2|p|²/m is under 0.01 eV. No transition at that point up to 3.0 eV higher has a mean Kane energy of 1 eV.", "The polarisations' onsets lie close together: their spread, from where one reaches 1 per μm to where all do, is 0.06 eV.", "Up to 10 eV, the mean ε₂, smoothed, has peaks of 0.92 at 3.1 eV, 3.5 at 5.6 eV and 3.0 at 8.6 eV.", "Sunlight (AM1.5G) offers 3.5 mA/cm² above the band gap of 2.75 eV, of which a film 500 nm thick on a mirror, with no reflection at its front, absorbs 2.0 by direct transitions. With only the radiative loss of a perfect absorber with that gap, a film's efficiency would be 4.4%. That is as uncertain as the absorption near the edge.", "The shift exceeds the gap that it corrects, so the strength of the absorption near the edge is uncertain. Where that absorption is strong, the index is uncertain too, even at long wavelengths. In a magnet one shift for all transitions is crude, and those within an ion's own shell, which colour many such crystals, are missing. Local fields would lower the index and the absorption most for light polarised perpendicular to its layers. In our tests on four layered semiconductors, that index less the one within the layers was 0.2 to 0.6 too high, so a large birefringence may be half the real one, and a small one many times too small or of the wrong sign.", "The remaining notes are on the crystal's structure and ground state.", "The magnetic order is undecided, since the lowest states are too close to rank with confidence.", "The gap depends on the order: in r²SCAN+U+rVV10 and on the same k-points, another state, with opposed spins and no net moment, has a gap that is 0.06 eV wider."]}, "run_times": {"this_property": ["HSE06 single point with band energies (15 atoms, 48 k-points, bands at 6 k-points, spin-polarised): 60 s on 16 vCPUs (AMD EPYC).", "r²SCAN+U+rVV10 single point with independent-particle optics, 2 runs (15 atoms, 224 k-points, spin-polarised): 51 s (1 k-point for the optics, 30 empty bands) and 8.5 min (51 empty bands) on 16 vCPUs (AMD EPYC).", "Together these used 2.8 vCPU-hours."]}}